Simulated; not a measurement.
{"formula": "Ba3CdTa2O9", "space_group": "P-3m1", "property": "point defect", "of": {"defect": "Ta on Cd's site"}, "method": {"name": "r²SCAN supercell at one k-point, searched from several starting structures in PBEsol, relaxed in VASP, given its energies by single points in our DFT code, corrected for its size, and set against HSE06's band edges", "program": "VASP 6.6.1 for the supercells' structures, with our DFT code for their energies, our DFT code for the band edges and the permittivity, and pydefect 0.10.1 for the correction", "known_error": "This sort of defect wasn't checked systematically, but donors' levels deeper than 0.1 eV were 0.4 eV from measured ones on average, and anion vacancies' 0.6 eV; formation energies were 0.5 eV off for Schottky and Frenkel pairs, nearly all in halides, and a like calculation of neutral oxygen vacancies was 0.8 eV off. All those tests but the oxygen vacancies' had VASP's energies for the supercells, and not our DFT code's. The cells weren't relaxed again in our DFT code, which would usually change the energies only slightly. A capture's relaxation and emission peak are more sensitive to that."}, "notes": ["Charges from +3 to −3 were calculated, in a supercell of 90 atoms whose images lie 10.2 Å apart. There, at one mean-value k-point, away from Γ, VASP relaxed 24 defect structures with PBEsol, and then, with r²SCAN, the best at each charge that the defect held. A relaxation stops, often at its first step in the second functional, once it is predicted to gain under 4 meV more in the first or 8 meV in the second, and that gain is counted. One that runs out of steps may have up to 50 meV left. The size correction (after Kumagai and Oba) uses a static permittivity of 32 to 52 by axis.", "Each charge's spin was chosen at a k-point that splits degenerate levels, and in PBEsol unless another came close there, so a higher one may be the true one. Only the nearest neighbours are listed, so longer bonds may be left out. In such a compound of Ta, HSE06's gap may be too wide as well as too narrow, and the levels' depths err with it. The edges' error also passes into the formation energies of charged states, and of those with a shallow or localised carrier.", "The remaining notes are on the crystal's structure and ground state.", "In a wide-gap oxide of Ti, V, Nb, Ta, Mo or W, the gap in r²SCAN is typically 0 to 15% below the measured edge of absorption, by our tests.", "With spin–orbit coupling a gap in r²SCAN is usually too narrow, so it needn't be nearer the real one than the gap without."], "caution": "Some of these results are doubtful; see the notes after them.", "values": {"host_band_gap_eV": 5.09, "stable_charges": [3, 2, 0], "further_charges_may_be_stable": true, "transition_levels": [{"charges": "+3/+2", "above_valence_band_eV": 4.39, "below_conduction_band_eV": 0.7, "kind": "electron localised at the defect"}, {"charges": "+2/0", "above_valence_band_eV": 4.65, "below_conduction_band_eV": 0.44}], "formation_energy_with_fermi_level_at_valence_band_top_eV": {"+3": -9.75, "+2": -5.35, "+1": -0.56, "0": 3.95}, "formation_energy_with_fermi_level_in_mid_gap_eV": -2.1, "growth_for_these_energies": {"favours_the_defect": "most", "chemical_potentials_from_elements_at_0_K_eV": {"Ta": -4.5, "Cd": 0.0}, "in_equilibrium_with": ["elemental Cd", "solid Ba₅Ta₄O₁₅ from the Materials Project"]}, "opposite_growth": {"chemical_potentials_from_elements_at_0_K_eV": {"Ta": -10.41, "Cd": -1.41}, "in_equilibrium_with": ["O₂ gas at 1000 K and 1 bar", "solid BaCdO₂ from the Materials Project"], "adds_to_formation_energy_eV": 4.49}, "unpaired_electrons": {"+3": 0, "+2": 1, "0": 3}, "capture_of_a_carrier": {"charge_before": 2, "captures": "hole", "zero_phonon_line_eV": 4.39, "relaxation_energy_eV": 0.97, "mean_phonon_energy_meV": 75, "huang_rhys_factor": 13.0, "classical_barrier_to_nonradiative_capture_eV": 3.02, "emission_peak_if_radiative_eV": 3.42, "emission_width_at_300_K_eV": 0.67}}, "structure": {"cell": {"a": 5.885, "c": 7.273}, "sites": [["Ba", "1a", 0, 0, 0], ["Ba", "2d", "1/3", "2/3", 0.3369], ["Cd", "1b", 0, 0, 0.5], ["Ta", "2d", "1/3", "2/3", 0.832], ["O", "3e", 0.5, 0, 0], ["O", "6i", 0.1767, 0.8233, 0.6864]], "relaxed_in": "r²SCAN", "starting_structure": "a calculated one from the Materials Project"}, "ground_state": {"method": "r²SCAN", "program": "our DFT code", "energy_above_hull_meV_per_atom": 0, "magnetic_order": "none"}, "notes_on_the_results": {"notes": ["Aligned by the mean electrostatic potential, HSE06's valence-band top lies 0.74 eV below r²SCAN's, and its conduction-band bottom 0.28 eV above r²SCAN's, whose gap is 4.07 eV with the supercell's settings. These values leave out spin–orbit coupling, which narrows the ground state's gap by 0.14 eV. Unless it is said below, a deep level stays put while those edges move, so its depth changes by that edge's shift.", "The formation energies and levels are from single points in our DFT code with r²SCAN, at the same k-point, on the structures that VASP relaxed: the perfect cell's and the defect's at charges of +3, +2, +1, 0, −1, −2 and −3, and also as the trapped electron distorts it. The elements' energies are our DFT code's too, as the chemical potentials are. The structures, the spins, the orbitals that decide which states count and the relaxation that follows a capture are VASP's. So are r²SCAN's own gap and band edges above, and the energy by which the perfect crystal traps a carrier, which therefore compares only roughly with the energies here.", "At the level (+3/+2) the electron is localised on a single Ta (one with 6 O neighbours). Its energy is taken from the orbital that it fills, in the distorted cell with that orbital empty, since r²SCAN would spread it out, and moves with the conduction-band bottom from r²SCAN to HSE06. The level (+2/0) takes more than one electron at once (negative U), and there the charge +1 lies 0.14 eV higher.", "At a charge of +3, it has 6 O at 2.01 to 2.03 Å, where Cd had 6 O at 2.25 Å. At a charge of 0, with three unpaired electrons and 36% of the atoms' spin on one Ta, it has 6 O at 2.09 Å, where Cd had 6 O at 2.25 Å. At a charge of +2 the defect has the localised electron. 60% of its orbital is on one Ta. The Ta's 6 bonds to O, of 2.01 to 2.03 Å, change by between −0.03 and +0.08 Å.", "At a charge of +2 the defect can capture a hole from the valence-band top, which frees 4.39 eV. The atoms then move, by 1.8 amu^½ Å in mass-weighted distance, and give 0.97 eV to phonons, so the emission peaks at 3.42 eV. Of that relaxation, 0.45 eV is the correction for the cell's size, mostly for the ions' polarisation beyond it. The motion and its forces are only those within the cell. By the forces that set off that motion, the phonons' mean energy is 75 meV, and so the Huang–Rhys factor is 13. That makes the band 0.63 eV wide at half its height in the cold, and 0.67 eV at 300 K. The two states' parabolas cross 3.0 eV up, which is the classical barrier to capture without light. Any error in HSE06's gap passes into these energies. Stiff modes rule the phonons' mean energy, so the Huang–Rhys factor is a lower bound. This isn't the light of a transition within Ta's own d or f shells, which wasn't calculated. The hole is taken from its band's edge, though by this method it first traps itself in this crystal, by 0.72 eV, which would lower the zero-phonon line by as much. In our tests in GaN, this method's emission peaks were 0.15 to 0.9 eV too low.", "Where Ta has a partly filled d or f shell, its levels are less sure, since r²SCAN misplaces such a shell. At a charge of −3, r²SCAN's own state would be stable. It is left out, since this method can't put a further electron's energy on the same footing as the trapped first one's, so the defect may well turn negative.", "These further numbers aren't settled. A state at a charge of −3 isn't counted, since this method can't put a further, loosely held electron on the same footing as the trapped first one. If it is counted, then by r²SCAN's own states, at +3, +2, +1, 0, −1, −2 and −3, without the trapped one, (0/−3) lies 0.16 eV below the conduction-band bottom. A carrier in a wide orbital is counted from its band edge there, and moves with it from r²SCAN to HSE06. The energy of so spread an electron depends on the cell. At its one k-point, the perfect crystal's lowest empty level lies 0.13 eV above the conduction-band bottom.", "Whether the perfect crystal traps an electron as deeply isn't known.", "O₂ is taken as no richer than at 1000 K and 1 bar, and all else is at 0 K. With the Fermi level less than 3.25 eV above the valence-band top its energy is below zero, so it would form until it had pushed the Fermi level back."]}, "run_times": {"this_property": ["Our DFT code, r²SCAN single point (15 atoms, 4×4×4 k-mesh): 4 s on 4 vCPUs (AMD EPYC 9R45).", "Our DFT code, HSE06 single point with band energies (15 atoms, 36 k-points, bands at 3 k-points): 76 s on 16 vCPUs (Intel Xeon).", "Our DFT code, r²SCAN single point with band energies (15 atoms, 100 k-points, bands at 4 k-points): 16 s on 4 vCPUs (Intel Xeon).", "Our DFT code, r²SCAN DFPT Γ-point phonons, permittivity and Born charges with their ground state (15 atoms, 4×4×4 k-mesh, further k-points of its own for the field's response): 34 s on 16 vCPUs (AMD EPYC).", "pydefect, finite-size charge corrections, 32 runs: 1 to 5 s each on 4 vCPUs, summing to 70 s.", "Our DFT code, r²SCAN single point, 9 runs (90 atoms, 1 k-point): from 57 s to 2.6 min (spin-polarised, charged cell) on 4 vCPUs (Intel Xeon), summing to 17 min.", "Our DFT code, r²SCAN single point with band energies (15 atoms, 100 k-points, bands at 16 k-points): 23 s on 4 vCPUs (Intel Xeon).", "Its runs, timed or not, include those on the perfect crystal, and any on an element, but not those behind its hull of competing phases."]}}